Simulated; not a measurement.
{"case": "Sn in place of Si at the interface of β-Si₃N₄ on Si(111)", "method": "The results below are calculated by density functional theory, and not measured. Each follows the name of its functional. The learned potential PET-MAD relaxed 257 starting structures. From its lowest, r²SCAN in our DFT code (PAW, 500 eV, Gaussian smearing of 0.1 eV) relaxed 13 to 0.02 eV/Å on a shifted 3×3 k-mesh, and gave the listed sites' values on 6×6. The slab has a dipole correction. Its two ends are held, at the distance that PET-MAD's relaxation or else the clean cell gave, unless r²SCAN's stress across it was over 0.3 GPa and so reset that. HSE06, also in our DFT code, ran on the whole cell at r²SCAN's structures. Its value is its difference from r²SCAN on 3×3, added to r²SCAN's. Taking that on 2×2 instead moves the energies and shifts that are given by up to 0.01 eV. Band edges are the bulk crystal's in the same functional, placed in the cell by the potential at its atoms. For the lower density, only each region's lowest site, and any undistorted rival of a distorted one, were relaxed again by r²SCAN in a wider cell, with spin where they had it and values on 3×3. The meshes leave a change of under about 0.03 eV between the densities unresolved. A site has spin only where a moment is given. Nothing has spin–orbit coupling.", "check_against_measurements": "This method failed its check against measurements: at Si/SiO₂, r²SCAN missed six segregation energies from silicon's interior by 0.46 eV (root mean square), binding all five donors and acceptors 0.4 to 0.5 eV too weakly, and HSE06 did no better. Four energies that involve the oxide's interior put the dopant 2.5 to 4.6 eV too high there, and five potential steps missed measured changes in the band offset, mostly at unknown densities of dopant, by 1.06 eV, against 0.64 eV for guessing no change. No measurement tested the offsets themselves, which site is lowest, or any interface but SiO₂ on Si and on SiC.", "numerical_checks": "In 13 cases at insulators, r²SCAN single points in VASP came within 0.06 eV of our DFT code's for one segregation energy each and any shift, and a finer k-mesh moved those by up to 0.03 eV. A longer search found one lower site for that energy, of N by 0.18 eV, and a form of Se in Si that only a dense sheet can take.", "limits": "This is one ordered interface at 0 K, with one dopant atom in each cell. It has no steps, dislocations, vacancies, clusters or second phases, which can dominate a real sample, and nothing tests whether so much of the dopant would dissolve.", "interface": "Calculated figures here are r²SCAN's, unless another method is named. The slab has 32 Å of Si(111), at r²SCAN's lattice constant (a = 5.444 Å), under 14 Å of β-Si₃N₄. The β-Si₃N₄ is stretched by 1.2% in the plane. It is a (0001) film, with one cell on 2×2 of silicon's, and three more Si and two more N atoms join the two crystals. No bond dangles, and hydrogen closes both outer faces. The cell has six Si atoms that bond both to N and to the semiconductor, with which they are counted. They lie over 3.2 Å of height, and of them one has one N neighbour, two have two N neighbours and three have three N neighbours. Five N atoms each bridge two or three of them. The joint is strained, with Si–Si bonds of 2.29 to 2.52 Å and distorted angles, so a dopant can gain by easing it. Joints of 16 compositions were annealed by switching bonds under a model of springs. The learned potential PET-MAD picked and annealed eight fully bonded ones, and this was the lowest of those in r²SCAN, by 0.54 eV a cell. It is a model, and not a measured structure. It was relaxed in r²SCAN with its top free, and its outer atoms at both ends are held from then on. Two dozen coolings of 3 ps with PET-MAD, which began at 700 to 1900 K, all returned to it.", "definitions": "The segregation energy is that of the cell with Sn on the lowest site found at the interface, less that with it on the lowest found in one side's interior, both in place of Si. It is negative where the dopant prefers the interface, which reaches from about 4.0 Å under the boundary to 2.8 Å over it. The boundary is the height at which Si, below, meets β-Si₃N₄. The energies in sites count from that lowest site at the interface. Every cell is neutral and has one dopant, so in an interior too the dopants form a sheet. Its carriers can pass to the other side, 1 to 2 nm away, so that reference isn't a bulk crystal's at a set Fermi level. The shift, or potential step, is the rise that the dopant gives to the bands of β-Si₃N₄ against those of Si, from the electrostatic potential at each side's deep atoms. An offset is the edge of β-Si₃N₄ less that of Si. Sn was also tried in place of N or as an interstitial, with DFT only where the potential put that near the lowest. Sites that replace different atoms are compared at the chemical potentials that the crystals Si and Si₃N₄ set.", "warnings": ["Some of these results are doubtful; see the notes after them."], "dopant_density_in_1e14_per_cm2": 1.95, "segregation_energy_eV": {"from the interior of Si": {"r2SCAN": -0.43, "HSE06": -0.42}, "from the interior of β-Si₃N₄": {"r2SCAN": -3.76, "HSE06": -3.78}}, "potential_step_eV": {"r2SCAN": 0.0, "HSE06": 0.0}, "lowest_site_at_the_interface": {"relaxed_in": "r2SCAN", "place": "the third atomic layer of Si", "sort": "in place of Si", "height_over_the_boundary_A": -3.4, "neighbours": "4 Si at 2.51 to 2.62 Å", "replaces_atom": 5}, "partition_energy_eV": {"inside β-Si₃N₄ less inside Si": {"r2SCAN": 3.34, "HSE06": 3.36}}, "band_offsets_eV": {"r2SCAN": {"clean": {"valence": -1.01, "conduction": 3.31}, "doped": {"valence": -1.01, "conduction": 3.31}}, "HSE06": {"clean": {"valence": -1.31, "conduction": 3.44}, "doped": {"valence": -1.31, "conduction": 3.44}}}, "at_a_lower_density_in_r2SCAN": {"dopant_density_in_1e14_per_cm2": 0.49, "segregation_energy_eV": {"from the interior of Si": -0.42, "from the interior of β-Si₃N₄": -3.85}, "potential_step_eV": -0.01, "neighbours_at_the_interface": "4 Si at 2.54 to 2.63 Å"}, "sites": [{"relaxed_in": "r2SCAN", "place": "the interior of Si", "sort": "in place of Si", "height_over_the_boundary_A": -15.3, "neighbours": "4 Si at 2.50 to 2.54 Å", "replaces_atom": 34, "counts_as_the_interface": false, "energy_eV": {"r2SCAN": 0.43, "HSE06": 0.42}}, {"relaxed_in": "r2SCAN", "place": "the sixth atomic layer of Si", "sort": "in place of Si", "height_over_the_boundary_A": -9.0, "neighbours": "4 Si at 2.50 to 2.56 Å", "replaces_atom": 20, "counts_as_the_interface": false, "energy_eV": {"r2SCAN": 0.35}}, {"relaxed_in": "r2SCAN", "place": "the third atomic layer of Si", "sort": "in place of Si", "height_over_the_boundary_A": -3.6, "neighbours": "4 Si at 2.51 to 2.57 Å", "replaces_atom": 8, "counts_as_the_interface": true, "energy_eV": {"r2SCAN": 0.22}, "potential_step_eV": {"r2SCAN": 0.02}}, {"relaxed_in": "r2SCAN", "place": "the third atomic layer of Si", "sort": "in place of Si", "height_over_the_boundary_A": -3.4, "neighbours": "4 Si at 2.51 to 2.62 Å", "replaces_atom": 5, "counts_as_the_interface": true, "energy_eV": {"r2SCAN": 0.0, "HSE06": 0.0}, "potential_step_eV": {"r2SCAN": 0.0, "HSE06": 0.0}}, {"relaxed_in": "r2SCAN", "place": "the second atomic layer of Si", "sort": "in place of Si", "height_over_the_boundary_A": -2.7, "neighbours": "4 Si at 2.51 to 2.53 Å", "replaces_atom": 2, "counts_as_the_interface": true, "energy_eV": {"r2SCAN": 0.39}, "potential_step_eV": {"r2SCAN": -0.05}}, {"relaxed_in": "r2SCAN", "place": "the first atomic layer of Si", "sort": "in place of Si", "height_over_the_boundary_A": -2.7, "neighbours": "1 N at 2.18 Å and 3 Si at 2.51 to 2.63 Å", "replaces_atom": 4, "counts_as_the_interface": true, "energy_eV": {"r2SCAN": 0.09, "HSE06": 0.13}, "potential_step_eV": {"r2SCAN": 0.16, "HSE06": 0.17}}, {"relaxed_in": "r2SCAN", "place": "the interior of β-Si₃N₄", "sort": "in place of Si", "height_over_the_boundary_A": 6.4, "neighbours": "4 N at 1.98 to 1.99 Å", "replaces_atom": 116, "counts_as_the_interface": false, "energy_eV": {"r2SCAN": 3.76, "HSE06": 3.78}}], "change_in_an_electrons_potential_energy": {"about": "In r²SCAN, with the dopant on that lowest site: the median over the other atoms in slices of 4 Å, against the deep atoms of Si.", "height_over_the_boundary_A": [-31, -26, -22, -18, -14, -9, -6, -2, 2, 6, 10, 13], "eV": [0.0, 0.0, 0.0, 0.0, 0.0, 0.0, -0.02, 0.01, 0.0, 0.0, 0.0, 0.0]}, "structures": {"about": "Cartesian positions in Å, both relaxed in r²SCAN. The doped one has the lowest site at the interface, and began from PET-MAD's relaxed structure. Atoms count from 1.", "cell": [[7.6995, 0.0, 0.0], [-3.8497, 6.668, 0.0], [0.0, 0.0, 61.1867]], "boundary_z": 39.87, "held_atoms": [73, 74, 75, 76, 77, 78, 79, 80, 81, 82, 83, 84, 141, 142, 143, 144, 145, 146, 147, 148, 149, 150, 151, 152, 153, 154, 155, 156, 157, 158, 159, 160], "clean": ["Si 3.750 6.502 36.898", "Si 1.834 3.256 37.128", "Si -1.884 3.463 36.876", "Si 4.065 0.422 37.295", "Si 0.085 4.709 36.473", "Si 3.756 4.308 36.188", "Si 5.876 1.226 36.055", "Si 1.916 1.044 36.370", "Si 0.034 4.540 34.046", "Si 3.810 4.381 33.852", "Si 5.803 1.128 33.760", "Si 1.950 1.069 33.980", "Si 3.827 2.180 33.062", "Si 1.927 5.553 33.076", "Si -1.929 5.529 33.172", "Si 0.065 2.290 33.196", "Si 3.839 2.201 30.722", "Si 1.928 5.550 30.732", "Si -1.918 5.542 30.802", "Si 0.041 2.255 30.815", "Si 0.018 0.019 30.022", "Si 1.936 3.336 29.940", "Si -1.910 3.323 30.006", "Si -0.007 6.646 29.961", "Si 0.014 0.008 27.652", "Si 1.931 3.332 27.596", "Si -1.912 3.328 27.642", "Si -0.001 6.655 27.609", "Si 0.001 4.437 26.823", "Si 3.866 4.452 26.853", "Si 5.783 1.106 26.852", "Si 1.930 1.107 26.827", "Si 0.003 4.440 24.470", "Si 3.862 4.448 24.491", "Si 5.783 1.108 24.491", "Si 1.929 1.107 24.473", "Si 3.858 2.223 23.704", "Si 1.933 5.554 23.701", "Si -1.920 5.554 23.686", "Si 0.004 2.217 23.690", "Si 3.857 2.222 21.344", "Si 1.932 5.554 21.342", "Si -1.921 5.554 21.332", "Si 0.004 2.219 21.334", "Si -3.846 6.665 20.548", "Si 1.930 3.332 20.555", "Si -1.921 3.331 20.549", "Si 3.856 -0.001 20.555", "Si -3.847 6.666 18.192", "Si 1.929 3.332 18.197", "Si -1.921 3.332 18.193", "Si 3.855 -0.001 18.197", "Si 0.004 4.444 17.411", "Si 3.853 4.443 17.407", "Si 5.778 1.110 17.407", "Si 1.929 1.110 17.410", "Si 0.003 4.444 15.053", "Si 3.852 4.444 15.051", "Si 5.777 1.110 15.050", "Si 1.928 1.110 15.052", "Si 3.852 2.222 14.265", "Si 1.927 5.556 14.265", "Si -1.923 5.556 14.266", "Si 0.002 2.222 14.266", "Si 3.851 2.222 11.908", "Si 1.926 5.556 11.908", "Si -1.924 5.556 11.909", "Si 0.001 2.222 11.909", "Si -3.849 6.668 11.123", "Si 1.925 3.334 11.122", "Si -1.924 3.334 11.123", "Si 0.001 6.668 11.123", "Si 0.000 0.000 8.771", "Si 1.925 3.334 8.771", "Si -1.925 3.334 8.771", "Si 3.850 0.000 8.771", "Si 0.000 4.445 7.985", "Si 3.850 4.445 7.985", "Si 5.775 1.111 7.985", "Si 1.925 1.111 7.985", "H 0.000 4.445 6.500", "H 3.850 4.445 6.500", "H 5.775 1.111 6.500", "H 1.925 1.111 6.500", "N -0.601 5.926 40.351", "Si 1.660 0.026 40.510", "Si -0.329 4.212 40.524", "Si 4.643 0.295 40.396", "N 1.841 1.785 40.520", "N -1.924 3.444 40.427", "N 2.351 6.130 40.413", "N 3.290 3.790 41.828", "Si 4.868 3.040 41.846", "Si 3.110 5.524 41.881", "Si 1.897 2.754 41.949", "N 4.636 1.298 41.854", "N -2.985 6.196 41.982", "N 0.486 3.797 42.011", "N -0.580 5.993 43.371", "Si 1.681 0.035 43.406", "Si -0.401 4.257 43.404", "Si 4.672 0.362 43.332", "N 1.861 1.775 43.391", "N -1.989 3.513 43.326", "N 2.256 6.024 43.329", "N 3.257 3.786 44.790", "Si 4.857 3.077 44.784", "Si 3.063 5.522 44.795", "Si 1.855 2.746 44.830", "N 4.685 1.336 44.786", "N -3.041 6.238 44.834", "N 0.427 3.757 44.846", "N -0.599 6.004 46.270", "Si 1.652 0.035 46.279", "Si -0.407 4.268 46.277", "Si 4.655 0.375 46.244", "N 1.832 1.775 46.274", "N -2.002 3.548 46.244", "N 2.226 6.023 46.242", "N 3.245 3.786 47.701", "Si 4.844 3.085 47.691", "Si 3.049 5.521 47.696", "Si 1.842 2.749 47.714", "N 4.672 1.344 47.695", "N -3.055 6.238 47.717", "N 0.419 3.768 47.722", "N -0.608 6.008 49.181", "Si 1.641 0.042 49.166", "Si -0.417 4.271 49.164", "Si 4.650 0.377 49.149", "N 1.816 1.782 49.157", "N -2.011 3.550 49.142", "N 2.221 6.024 49.141", "N 3.239 3.787 50.614", "Si 4.837 3.082 50.588", "Si 3.050 5.524 50.590", "Si 1.830 2.755 50.600", "N 4.668 1.338 50.598", "N -3.054 6.247 50.609", "N 0.404 3.774 50.611", "N -0.613 6.010 52.189", "Si 1.636 0.048 52.069", "Si -0.424 4.271 52.068", "Si 4.649 0.376 52.059", "N 1.835 1.779 52.029", "N -2.022 3.577 52.020", "N 2.199 6.006 52.019", "N 3.236 3.788 53.620", "Si 4.842 3.139 53.479", "Si 2.994 5.503 53.480", "Si 1.870 2.722 53.487", "N 4.684 1.425 53.425", "N -3.141 6.222 53.433", "N 0.465 3.716 53.435", "H 5.633 3.572 54.653", "H 2.220 5.972 54.652", "H 1.851 1.821 54.662", "H 4.389 0.978 54.283", "H -2.613 6.195 54.294", "H 0.223 4.189 54.295", "Si 3.565 6.655 39.203", "Si 0.991 2.719 39.279", "Si 5.759 2.483 38.946", "N -0.389 1.714 38.982", "N 4.589 1.159 38.896"], "doped": ["Si 3.739 6.486 36.880", "Si 1.919 3.165 37.150", "Si -1.975 3.417 36.855", "Si 4.060 0.532 37.311", "Sn 0.107 4.758 36.421", "Si 3.726 4.293 36.139", "Si 5.871 1.223 36.019", "Si 1.915 1.015 36.322", "Si 0.025 4.509 33.810", "Si 3.796 4.366 33.787", "Si 5.787 1.107 33.710", "Si 1.947 1.051 33.914", "Si 3.820 2.165 32.990", "Si 1.938 5.549 32.956", "Si -1.957 5.522 33.060", "Si 0.054 2.240 33.086", "Si 3.835 2.189 30.641", "Si 1.937 5.548 30.616", "Si -1.938 5.539 30.691", "Si 0.033 2.226 30.706", "Si 0.014 0.009 29.879", "Si 1.932 3.323 29.850", "Si -1.917 3.311 29.912", "Si -0.013 6.638 29.867", "Si 0.012 0.001 27.520", "Si 1.930 3.323 27.499", "Si -1.915 3.319 27.543", "Si -0.003 6.650 27.511", "Si 0.000 4.430 26.726", "Si 3.863 4.439 26.744", "Si 5.777 1.101 26.741", "Si 1.932 1.102 26.716", "Si 0.002 4.435 24.370", "Si 3.860 4.439 24.382", "Si 5.779 1.104 24.380", "Si 1.931 1.103 24.362", "Si 3.857 2.218 23.588", "Si 1.931 5.549 23.595", "Si -1.920 5.549 23.581", "Si 0.003 2.213 23.584", "Si 3.855 2.218 21.229", "Si 1.930 5.550 21.234", "Si -1.921 5.550 21.225", "Si 0.003 2.215 21.227", "Si -3.847 6.661 20.441", "Si 1.928 3.328 20.444", "Si -1.921 3.328 20.438", "Si 3.855 -0.005 20.445", "Si -3.848 6.662 18.083", "Si 1.927 3.329 18.086", "Si -1.923 3.328 18.082", "Si 3.853 -0.005 18.086", "Si 0.002 4.441 17.298", "Si 3.851 4.440 17.297", "Si 5.776 1.106 17.296", "Si 1.927 1.106 17.299", "Si 0.001 4.442 14.940", "Si 3.850 4.441 14.939", "Si 5.775 1.107 14.939", "Si 1.926 1.107 14.941", "Si 3.850 2.219 14.153", "Si 1.925 5.553 14.152", "Si -1.925 5.553 14.153", "Si 0.000 2.219 14.153", "Si 3.850 2.220 11.795", "Si 1.925 5.554 11.795", "Si -1.925 5.555 11.796", "Si 0.000 2.221 11.796", "Si -3.850 6.666 11.009", "Si 1.924 3.332 11.009", "Si -1.925 3.332 11.009", "Si 0.000 6.666 11.009", "Si 0.000 0.000 8.656", "Si 1.925 3.334 8.656", "Si -1.925 3.334 8.656", "Si 3.850 0.000 8.656", "Si 0.000 4.445 7.870", "Si 3.850 4.445 7.870", "Si 5.775 1.111 7.870", "Si 1.925 1.111 7.870", "H 0.000 4.445 6.385", "H 3.850 4.445 6.385", "H 5.775 1.111 6.385", "H 1.925 1.111 6.385", "N -0.595 5.929 40.352", "Si 1.661 0.021 40.509", "Si -0.314 4.217 40.521", "Si 4.644 0.303 40.399", "N 1.834 1.777 40.528", "N -1.911 3.454 40.427", "N 2.352 6.138 40.408", "N 3.293 3.790 41.820", "Si 4.874 3.047 41.844", "Si 3.110 5.525 41.876", "Si 1.901 2.753 41.949", "N 4.642 1.304 41.856", "N -2.983 6.192 41.980", "N 0.494 3.802 42.010", "N -0.576 5.996 43.369", "Si 1.683 0.035 43.404", "Si -0.396 4.260 43.403", "Si 4.676 0.365 43.332", "N 1.863 1.776 43.392", "N -1.984 3.516 43.325", "N 2.258 6.026 43.326", "N 3.260 3.787 44.787", "Si 4.860 3.079 44.782", "Si 3.065 5.523 44.793", "Si 1.857 2.747 44.830", "N 4.688 1.338 44.786", "N -3.038 6.239 44.832", "N 0.430 3.759 44.845", "N -0.597 6.006 46.268", "Si 1.654 0.036 46.278", "Si -0.404 4.270 46.276", "Si 4.657 0.376 46.243", "N 1.834 1.776 46.273", "N -2.000 3.550 46.243", "N 2.229 6.024 46.241", "N 3.246 3.787 47.699", "Si 4.846 3.086 47.691", "Si 3.050 5.521 47.695", "Si 1.843 2.749 47.714", "N 4.674 1.345 47.694", "N -3.053 6.239 47.716", "N 0.421 3.769 47.721", "N -0.607 6.009 49.181", "Si 1.642 0.042 49.165", "Si -0.416 4.271 49.164", "Si 4.651 0.377 49.148", "N 1.817 1.783 49.156", "N -2.010 3.550 49.142", "N 2.222 6.025 49.140", "N 3.239 3.787 50.614", "Si 4.838 3.082 50.588", "Si 3.050 5.524 50.590", "Si 1.830 2.755 50.600", "N 4.669 1.338 50.597", "N -3.054 6.248 50.608", "N 0.405 3.774 50.611", "N -0.613 6.010 52.189", "Si 1.636 0.048 52.069", "Si -0.424 4.271 52.068", "Si 4.649 0.376 52.059", "N 1.835 1.779 52.029", "N -2.022 3.577 52.020", "N 2.199 6.006 52.019", "N 3.236 3.788 53.620", "Si 4.842 3.139 53.479", "Si 2.994 5.503 53.480", "Si 1.870 2.722 53.487", "N 4.684 1.425 53.425", "N -3.141 6.222 53.433", "N 0.465 3.716 53.435", "H 5.633 3.572 54.653", "H 2.220 5.972 54.652", "H 1.851 1.821 54.662", "H 4.389 0.978 54.283", "H -2.613 6.195 54.295", "H 0.223 4.189 54.295", "Si 3.564 6.659 39.193", "Si 1.002 2.709 39.276", "Si 5.758 2.500 38.946", "N -0.390 1.719 38.966", "N 4.580 1.194 38.918"]}, "notes_on_the_results": {"warnings": ["In r²SCAN a site in the first atomic layer of Si is only 0.09 eV over the interface's lowest and gives a shift of +0.16 eV, so the shift hangs on which is taken."]}, "run_times": ["r²SCAN relaxation in our DFT code, 14 runs (165 to 166 atoms): 95 to 193 s each on 16 vCPUs (AMD EPYC).", "search of the dopant's sites with the learned potential PET-MAD (165 atoms): 1,066 s on 16 vCPUs (AMD EPYC).", "r²SCAN single point in our DFT code, 19 runs (2 to 165 atoms): 4 to 259 s each on 16 vCPUs (AMD EPYC).", "HSE06 single point in our DFT code, 6 runs (165 atoms): 73 to 178 s each on 16 vCPUs (AMD EPYC).", "HSE06 single point in our DFT code, 4 runs (165 atoms): 97 to 126 s each on 32 vCPUs (AMD EPYC).", "r²SCAN relaxation in our DFT code, 4 runs (660 atoms): 314 to 673 s each on 60 vCPUs (AMD EPYC, Intel Xeon).", "r²SCAN single point in our DFT code, 4 runs (660 atoms): 278 to 587 s each on 60 vCPUs (AMD EPYC, Intel Xeon).", "r²SCAN band edges of a bulk crystal in our DFT code, 4 runs (2 to 14 atoms): 4 to 10 s each on 16 vCPUs (AMD EPYC).", "HSE06 band edges of a bulk crystal in our DFT code, 2 runs (2 to 14 atoms): 6 to 14 s each on 16 vCPUs (AMD EPYC)."]}